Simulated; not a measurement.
{"formula": "Cu2GeS3", "space_group": "Imm2", "property": "point defect", "of": {"defect": "interstitial H"}, "method": {"name": "HSE06 supercell at one k-point, with the atoms held where r²SCAN left them after a search in PBEsol, and corrected for its size", "program": "VASP 6.6.1, with our DFT code for the band gap and the permittivities, our DFT code for the step to the valence-band top, and pydefect 0.10.1 for the correction", "known_error": "Hydrogen's levels were 0.09 eV from measured ones on average in eight semiconductors; those tests had no host whose gap r²SCAN closes. Any check of this hybrid's levels against measurement, here or in the notes, used r²SCAN's step from the supercell's highest filled level to the valence-band top. None was repeated with the hybrid's own step, which is used here. That step is calculated in our DFT code, and is taken to be the same in VASP."}, "notes": ["Charges from +1 to −1 were calculated, in a supercell of 54 atoms whose images lie 11.1 Å apart. There, at one mean-value k-point, away from Γ, VASP relaxed twelve defect structures with PBEsol, and then, with r²SCAN, the best at each charge that the defect held. A relaxation stops, often at its first step in the second functional, once it is predicted to gain under 4 meV more in the first or 8 meV in the second, and that gain is counted. One that runs out of steps may have up to 50 meV left. The size correction (after Kumagai and Oba) uses a static permittivity of 9.1 to 12.6 by axis, from our DFT code's perturbation theory with r²SCAN. That functional gives this crystal next to no gap, so the permittivity is a rough one, from a coarse k-mesh that avoids the points of high symmetry, and with the response to a field in HSE06.", "Only its likeliest places were calculated, so a lower one may have been missed. Only the nearest neighbours are listed, so longer bonds may be left out.", "The remaining notes are on the crystal's structure and ground state.", "r²SCAN puts Cu's and Ag's filled d levels too high, so such a compound's gap is typically 0.6 to 1.1 eV too narrow, and can close."], "caution": "Some of these results are doubtful; see the notes after them.", "values": {"host_band_gap_eV": 0.65, "stable_charges": [1, -1], "transition_levels": [{"charges": "+1/-1", "above_valence_band_eV": 0.49, "below_conduction_band_eV": 0.15}]}, "structure": {"cell": {"a": 3.748, "b": 11.105, "c": 5.277}, "sites": [["Cu", "4d", 0, 0.3334, 0], ["Ge", "2a", 0, 0, 0.0304], ["S", "2b", 0, 0.5, 0.2591], ["S", "4d", 0, 0.1678, 0.2562]], "relaxed_in": "r²SCAN", "starting_structure": "a calculated one from the Materials Project"}, "ground_state": {"method": "r²SCAN", "program": "our DFT code", "energy_above_hull_meV_per_atom": 11, "magnetic_order": "none"}, "notes_on_the_results": {"notes": ["VASP then ran HSE06 on three of the defect's structures and on the perfect cell, with the atoms held. Those are the states that were stable in r²SCAN or might become so, and the hybrid hasn't tested any other charge. The valence-band top is the perfect cell's highest level, moved by HSE06's own step from its k-point to the true top, and the gap of 0.6 eV is HSE06's by our DFT code. The step from the perfect cell's highest filled level to the valence-band top is 0.29 eV, by two HSE06 runs in our DFT code on r²SCAN's structures: the perfect supercell at its one k-point, and the crystal's own cell on a k-mesh. Having only one k-point shifts that level, usually downwards through the exact exchange, and counting the step from it cancels that error.", "As the Fermi level rises through the gap, the defect's charge goes from +1 to −1. (+1/−1) lies 0.49 eV above the valence-band top and 0.15 eV below the conduction-band bottom. It takes more than one electron at once (negative U), and there the charge 0 lies 0.10 eV higher.", "Counting from the valence-band top, the study from r²SCAN's energies, in the same gap, has (+1/−1) unsettled at 0.60 eV.", "At a charge of +1, it has 1 S at 1.39 Å, and one Cu atom has moved 0.8 Å away from it. At a charge of −1, it has 1 Ge at 1.58 Å.", "Not every starting structure settled in the search for a distortion that traps an electron at a charge of +1, so a lower state at a charge of 0 may have been missed.", "Another form of this crystal is 2 meV per atom lower, so this one may be unstable to a distortion that this supercell can't hold."]}, "run_times": {"this_property": ["Our DFT code, r²SCAN single point (6 atoms, 72 k-points): 6 s on 4 vCPUs (AMD EPYC).", "Our DFT code, HSE06 single point with band energies, 2 runs (6 atoms, 135 k-points): 45 s (bands at 2 k-points) and 61 s (bands at 4 k-points) on 16 vCPUs (AMD EPYC).", "Our DFT code, HSE06 single point (6 atoms, 135 k-points): 24 s on 16 vCPUs (AMD EPYC).", "Our DFT code, r²SCAN single point with band energies (6 atoms, 243 k-points, bands at 4 k-points): 8 s on 4 vCPUs (AMD EPYC).", "Our DFT code, r²SCAN DFPT permittivity and Born charges with their ground state, stopped by an error (6 atoms, 72 k-points): 67 s on 16 vCPUs (AMD EPYC).", "Our DFT code, HSE06 DFPT permittivity and Born charges with their ground state (6 atoms, 72 k-points): 11 min on 16 vCPUs (AMD EPYC).", "Our DFT code, r²SCAN DFPT Γ-point phonons with their ground state (6 atoms, 72 k-points): 5.8 min on 4 vCPUs (AMD EPYC).", "pydefect, finite-size charge corrections, 17 runs: 2 s each on 4 vCPUs, summing to 34 s.", "Our DFT code, HSE06 single point of the perfect supercell for the step to the valence-band top (54 atoms, 1 k-point): 43 s on 16 vCPUs (Intel Xeon).", "Our DFT code, HSE06 single point with band edges for the step to the valence-band top (6 atoms, 210 k-points): 48 s on 16 vCPUs (Intel Xeon).", "Its runs, timed or not, include those on the perfect crystal, and the semilocal search for the defect's structures."]}}